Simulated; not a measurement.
{"formula": "BaRh6B4", "space_group": "P6/mmm", "property": "electric field gradients and quadrupole couplings", "method": {"name": "r²SCAN", "program": "dft", "known_error": "In our tests on 74 crystals, 83 quadrupole couplings of various elements lay typically 10% from the measured ones, and within 25% four times in five, though small ones can be far off."}, "notes": ["The gradients are for atoms at rest. Vzz is the tensor's principal value of largest size. A coupling is the size of eQVzz/h, for the isotope's tabulated quadrupole moment Q (Stone, IAEA, INDC(NDS)-0833, 2021). A site's number counts its element's sites in the structure's order."], "caution": "Some of these results are doubtful; see the notes after them.", "values": {"sites": {"Ba": {"Vzz_1e21_V_per_m2": 19.6, "asymmetry": 0.0, "isotope": "137Ba", "quadrupole_coupling_size_MHz": 112, "highest_NQR_line_MHz": 56.0}, "Rh": {"Vzz_1e21_V_per_m2": 4.04, "asymmetry": 0.7}, "B1": {"Vzz_1e21_V_per_m2": 0.19, "asymmetry": 0.0, "Vzz_axis": "along c", "isotope": "11B", "quadrupole_coupling_size_MHz": 0.186, "highest_NQR_line_MHz": 0.093}, "B2": {"Vzz_1e21_V_per_m2": 0.06, "asymmetry": 0.0, "Vzz_axis": "along c", "isotope": "11B", "quadrupole_coupling_size_MHz": 0.063, "highest_NQR_line_MHz": 0.032}}}, "structure": {"cell": {"a": 5.72, "c": 5.584}, "sites": [["Ba", "1a", 0, 0, 0], ["Rh", "6i", 0.5, 0, 0.2537], ["B", "2c", "1/3", "2/3", 0], ["B", "2d", "1/3", "2/3", 0.5]], "relaxed_in": "r²SCAN", "starting_structure": "a calculated one, made by putting other elements into a structure from the Materials Project or the Crystallography Open Database and relaxing it with the learned potential PET-OMat"}, "ground_state": {"method": "r²SCAN", "program": "dft", "energy_above_hull_meV_per_atom": 56, "magnetic_order": "none"}, "notes_on_the_results": {"notes": ["By Löwdin's projections, B1's p orbital along the axis of Vzz holds 0.79 electrons, and the two across it 0.82 each on average; B2's p orbital along the axis of Vzz holds 0.79 electrons, and the two across it 0.81 each on average. These counts move charge from anions to cations, so they compare only between sites with like neighbours, and to about 0.03 electron. In our tests an imbalance of under 0.2 electron followed the gradient poorly.", "At Ba and Rh, a coarser mesh of k-points may change the gradient by up to a quarter, or by 0.04 × 10²¹ V/m² where it is small."]}, "run_times": {"this_property": ["r²SCAN single point with electric field gradients, 2 runs (11 atoms): 12 s (9×9×9 k-mesh) and 29 s (1,452 k-points) on 4 vCPUs (AMD EPYC).", "r²SCAN single point (11 atoms, 9×9×9 k-mesh): 21 s on 4 vCPUs (AMD EPYC).", "Together these used 4.1 vCPU-minutes."]}}